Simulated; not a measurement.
{"formula": "Rb2KFeOF5", "space_group": "I4mm", "property": "magnetic ground state among collinear orders", "method": {"name": "r²SCAN+U (U = 2.5 eV on Fe)", "program": "dft", "known_error": "On oxides and halides with a U in our tests, it told rightly whether a magnet has a net moment or is an antiferromagnet in 158 of 184, missed measured ordered moments by 0.3 μB on average, and gave an order to 10 of 11 that really have none. Its competing phases and elements may have used any of our builds. Put on one zero, their energies agreed within 0.13 meV per atom in nine of ten, but about one magnetic run in fifty ended in another state."}, "notes": ["The moments are spins alone, and a site's is that within a sphere whose radius is about 0.4 of its atom's shortest bond.", "A label such as F2 counts that element's sites, in the structure's order.", "In our tests on five chlorides and bromides, the gap in r²SCAN with a U was up to 1.5 eV too narrow. We have tested no fluoride, whose gap may be several eV too narrow."], "caution": "Some of these results are doubtful; see the notes after them.", "structure": {"cell": {"a": 6.271, "c": 8.625}, "sites": [["Rb", "4b", 0, 0.5, 0], ["K", "2a", 0, 0, 0.248], ["Fe", "2a", 0, 0, 0.7587], ["O", "2a", 0, 0, 0.9514], ["F", "2a", 0, 0, 0.5381], ["F", "8c", 0.2183, 0.2183, 0.7441]], "relaxed_in": "r²SCAN+U (U = 2.5 eV on Fe)", "starting_structure": "a calculated one from the Alexandria database"}, "values": {"magnetic_order": "ferromagnetic", "kind_of_order_is_decided_in_this_method": false, "net_moment_μB_per_formula_unit": 4.0, "magnetisation_T": 0.27, "site_moments_μB": {"Fe": 3.13, "O": 0.08, "F2": 0.06}, "list_of_orders": [{"order": "spins opposed in half of the Fe–Fe pairs at 6.19 Å and all at 6.27 Å", "energy_meV_per_magnetic_atom": -0.2}, {"order": "spins opposed in half of the Fe–Fe pairs at 6.19 Å and half at 6.27 Å", "energy_meV_per_magnetic_atom": 0.0}, {"order": "parallel spins", "energy_meV_per_magnetic_atom": 0}, {"order": "spins opposed in all of the Fe–Fe pairs at 6.19 Å and none at 6.27 Å", "energy_meV_per_magnetic_atom": 0.1}]}, "ground_state": {"method": "r²SCAN+U", "program": "dft", "energy_above_hull_meV_per_atom": 80}, "notes_on_the_results": {"notes": ["By their coarse meshes of k-points, the list's energies can be several meV off.", "The lowest orders that were compared lie within 1 meV per magnetic atom of each other, so in this method the crystal would order only below about 10 K, if at all, unless other pairs of spins couple more strongly.", "The magnetic order is undecided, since the lowest states are too close to rank with confidence. One of them has opposed spins and no net moment, and the values are for another.", "No state is clearly lower than this one, of those found from five collinear starts. The list's distances and energies, per Fe, are from rougher runs with fewer k-points, on the structure relaxed from parallel spins. With the full k-points, and relaxed only where that promised a gain, the best other state lies 0.2 meV per Fe lower. That is so slight that parallel spins are shown by convention. The gap depends on the order: in r²SCAN+U and on the same k-points, another state, with opposed spins and no net moment, has a gap that is 0.11 eV wider. The list leaves out the state without moments, which lies at +2591.", "The electrons with a U may settle in several states, and this is the lowest that a search found in this cell."]}}